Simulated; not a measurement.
{"material": "amorphous Ti₇₅Al₂₅", "nominal_atomic_percent": {"Al": 25, "Ti": 75}, "how_its_cells_were_made": "The learned potential PET-MAD-S 1.6 cooled 6 melts of about 99 atoms (starting temperature 1600 to 2100 K) at 18 to 190 K/ps, with its pressure corrected to DFT's, to 45% of their starting temperature, and then to 300 K in a few ps. VASP, in r²SCAN at one k-point, without spin, then relaxed each glass's atoms and volume at 0 K. So fast a quench leaves more disorder than a real glass has, and the composition may really crystallise or unmix.", "cell": "Number 2 of 5. One cell's values scatter about the glass's.", "atoms_in_the_cell": {"Al": 26, "Ti": 77}, "structure": {"method": "A learned potential's quench, relaxed in r²SCAN by VASP.", "cubic_cell_side_angstrom": 12.033, "positions_angstrom": {"Al": [[0.57, 6.09, 4.43], [6.84, 7.98, 7.62], [2.09, 6.2, 9.84], [3.44, 2.17, 0.97], [8.68, 1.48, 1.17], [8.6, 6.02, 7.03], [6.5, 2.8, 3.68], [8.1, 3.43, 11.29], [8.06, 8.31, 11.89], [0.05, 10.2, 8.27], [11.79, 10.99, 3.74], [0.8, 3.36, 0.89], [6.17, 5.38, 4.31], [2.38, 8.12, 4.39], [0.24, 5.13, 8.22], [1.37, 10.45, 1.64], [9.1, 5.78, 11.77], [2.31, 1.74, 5.12], [6.19, 7.49, 10.13], [2.21, 8.75, 9.48], [3.13, 4.75, 7.58], [8.01, 11.64, 7.73], [5.05, 10.62, 4.27], [4.01, 0.24, 6.23], [5.5, 3.08, 7.96], [11.77, 2.45, 7.85]], "Ti": [[9.18, 2.48, 3.72], [4.77, 4.58, 2.16], [9.83, 9.79, 9.92], [9.38, 1.6, 6.27], [4.46, 3.31, 5.47], [4.74, 9.77, 9.57], [5.49, 0.41, 8.7], [4.21, 7.4, 8.11], [9.92, 8.94, 4.43], [7.65, 3.76, 5.98], [1.26, 3.96, 5.96], [11.89, 5.29, 11.13], [3.02, 4.75, 11.98], [7.75, 4.68, 2.16], [10.25, 0.39, 8.86], [8.99, 7.42, 2.21], [11.66, 3.69, 3.41], [8.99, 7.24, 9.42], [1.72, 7.05, 6.95], [7.09, 9.45, 2.77], [2.44, 3.71, 3.25], [6.14, 2.3, 1.09], [9.27, 9.02, 7.25], [1.34, 7.84, 0.2], [11.74, 7.68, 9.19], [3.99, 11.51, 1.76], [4.36, 1.31, 3.5], [0.92, 0.04, 6.6], [7.74, 10.36, 5.29], [6.05, 7.12, 2.14], [9.53, 5.53, 4.2], [2.35, 6.3, 2.2], [3.97, 7.32, 11.66], [1.65, 0.99, 2.69], [0.84, 0.62, 9.53], [5.47, 2.92, 10.69], [3.7, 8.8, 2.16], [11.17, 1.12, 1.99], [8.01, 10.95, 0.59], [11.55, 5.97, 1.68], [7.16, 4.99, 9.2], [5.56, 9.42, 0.32], [9.18, 11.57, 3.25], [0.38, 9.2, 5.81], [7.94, 0.81, 10.51], [2.39, 10.9, 4.29], [6.61, 1.02, 5.74], [4.57, 5.21, 9.78], [10.3, 11.9, 11.6], [2.83, 2.01, 7.91], [8.17, 2.39, 8.4], [10.85, 2.34, 10.8], [2.79, 11.3, 8.53], [0.29, 10.13, 11.01], [5.63, 5.59, 6.83], [1.01, 0.71, 0.04], [3.37, 1.2, 10.45], [10.36, 11.17, 6.16], [10.51, 4.14, 6.03], [9.86, 4.51, 9.16], [10.58, 9.9, 1.39], [11.01, 6.92, 6.53], [5.59, 12.0, 11.48], [5.07, 7.96, 5.15], [10.78, 7.84, 11.68], [7.69, 7.54, 4.8], [11.65, 1.57, 4.8], [5.66, 10.3, 6.99], [3.06, 9.41, 6.6], [1.6, 3.38, 9.99], [6.28, 5.49, 11.92], [2.97, 10.53, 11.47], [0.17, 8.3, 2.87], [6.64, 0.16, 2.7], [10.17, 3.73, 1.12], [7.24, 10.13, 9.9], [3.43, 5.71, 4.9]]}}, "density": {"method": "The volume that VASP's r²SCAN gave after the learned potential's quench.", "known_error": "Against 31 measured amorphous metals it was 3% high on average, and its root-mean-square error in a change was 9%.", "g_per_cm3": 4.18}, "resistivity": {"method": "Calculated by the Kubo–Greenwood formula, in r²SCAN without spin, by our plane-wave PAW DFT code, at 500 eV on a shifted 3×3×3 mesh. The formula's delta function is broadened to a half-width of 0.1 eV at 1/e of its height. The conductivity is averaged over the axes. The structure is VASP's relaxed one, with no thermal motion, so the temperature enters only by the Fermi function. Spin–orbit coupling, localisation beyond the cell, and a real sample's impurities, voids and surfaces are left out.", "known_error": "It narrowly missed our bar on 93 measured amorphous metals with under 40% of Mn, Fe and Co. It was about 10% low on average, and the root-mean-square error of the logarithm was 26% (32% among films), against 53% for one constant. By a split made afterwards, the 71 that are based on transition metals give 21% against 28%, with 83% of clearly different pairs in the right order, where our bar is 85%. All ten that measure over 300 µΩ cm came out at 0.4 to 0.7 of that. Only one of the 93 held nitrogen, and none was a boride or phosphide of an early transition metal.", "cautions": ["Some of these results are doubtful; see the notes after them."], "at_300_k_microohm_cm": 203.0, "at_other_broadenings_microohm_cm": {"0.05 eV": 207.0, "0.2 eV": 199.0, "0.4 eV": 187.0}, "notes_on_the_results": {"cautions": ["In this cell, the program found no broadening at which the conductivity is level at 300 K.", "The ten checked alloys that were calculated at over 200 µΩ cm came out at 0.5 to 1.4 of their measured values, and mostly too low."]}}, "density_of_states": {"method": "Our sums over the same levels, in r²SCAN without spin, by our plane-wave PAW DFT code, each broadened by exp(−x²/s²) with s = 0.15 eV, and counting both spins.", "known_error": "It wasn't checked against measurements. A measured Sommerfeld coefficient is larger than the bare one, by the electrons' coupling to vibrations and spins.", "at_the_fermi_level_per_ev_and_atom": 1.0}, "run_times": ["r²SCAN ground state and Kubo–Greenwood sums in our DFT code (103 atoms): 247 s on 16 vCPUs (AMD EPYC)."]}